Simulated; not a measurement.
{"formula": "Li4Ba3Bi4", "space_group": "Immm", "property": "surface energy and work function", "of": {"face": "(1 0 0)", "termination": "Li4Ba3Bi4, with Li4Ba3Bi4 at 2.54 Å beneath it as cut"}, "method": {"name": "r²SCAN+rVV10 on a slab", "program": "dft", "known_error": "In our r²SCAN tests, work functions were 0.2 eV too low on average and up to 0.7 (37 faces of 16 crystals), and five elements' mean surface energies within 21% of measurement; compounds' are untested."}, "notes": ["The surface stress is rough: in our test on one face of a metal, it went from 0.8 to 1.9 N/m with the mesh and the thickness.", "The cut breaks 12.3 Ba–Bi (3.49 to 3.68 Å), 6.1 Li–Ba (3.57 Å) and 6.1 Li–Bi (3.02 Å) bonds per nm², for the two new faces together.", "The slab is bare and stoichiometric. A learned potential (PET-OMat) chose its cut and starting positions, from which r²SCAN+rVV10 relaxed it. A reconstruction may have been missed, and no other thickness was tried.", "The values leave out spin–orbit coupling."], "values": {"surface_energy_J_per_m2": 0.78, "work_function_eV": 3.27, "tensile_surface_stress_averaged_over_directions_N_per_m": 0.3, "outer_atoms_move_out_from_slab_middle_A": {"Li": 0.17, "Ba": {"least": -0.23, "greatest": 0.04}, "Bi": 0.02}}, "structure": {"cell": {"a": 5.087, "b": 7.79, "c": 16.713}, "sites": [["Li", "8l", 0, 0.3075, 0.3248], ["Ba", "2a", 0, 0, 0], ["Ba", "4j", 0.5, 0, 0.3688], ["Bi", "4h", 0, 0.1929, 0.5], ["Bi", "4i", 0, 0, 0.2137]], "relaxed_in": "r²SCAN+rVV10", "starting_structure": "a calculated one from the Materials Project", "slab": {"atoms": 55, "thickness_A": 12.7, "surface_cell": {"a": 7.79, "b": 16.71, "gamma": 90.0}}}, "ground_state": {"method": "r²SCAN+rVV10", "program": "dft", "energy_above_hull_meV_per_atom": 0, "magnetic_order": "none"}, "run_times": {"this_property": ["The learned potential PET-OMat, first guess at the structure, which DFT may not use (11 atoms): 8 s on 4 vCPUs (Intel Xeon).", "The learned potential PET-OMat, screening and relaxations of candidate slabs, 3 runs (at most 112 atoms): from 36 s (1 face) to 3.2 min (13 faces) on 16 vCPUs, summing to 4.6 min.", "r²SCAN+rVV10 relaxation in a fixed cell (44 atoms, 16 k-points, cell with vacuum, 6 steps): 63 s on 16 vCPUs (AMD EPYC).", "r²SCAN+rVV10 single point (44 atoms, 30 k-points, cell with vacuum): 1.8 min on 16 vCPUs (Intel Xeon).", "r²SCAN+rVV10 single point, 2 runs (11 atoms, 660 k-points): 65 s to 2.9 min each on 4 vCPUs.", "r²SCAN+rVV10 relaxation in a fixed cell (55 atoms, 15 k-points, cell with vacuum, 7 steps): 62 s on 16 vCPUs (AMD EPYC).", "r²SCAN+rVV10 relaxation in a fixed cell (22 atoms, 32 k-points, cell with vacuum, 5 steps): 4 s on one H100 GPU.", "r²SCAN+rVV10 single point, 2 runs: 43 s (55 atoms, 28 k-points, cell with vacuum) and 58 s (11 atoms, 728 k-points) on 16 vCPUs (AMD EPYC).", "r²SCAN+rVV10 single point (22 atoms, 66 k-points, cell with vacuum): 4 s on one H100 GPU.", "Together these used 3.0 vCPU-hours and 8 s of an H100.", "These runs were for 3 cuts of its faces together."]}}